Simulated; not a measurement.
{"formula": "Nb6RhSn", "space_group": "Pm-3", "property": "optical response and colour of a metal", "method": {"name": "r²SCAN", "program": "dft", "known_error": "In our tests on 21 metals, its reflectance near 633 nm missed the measured one by 4 percentage points in the median, but by 19 to 28 in copper, TiN and AuAl₂, and in an earlier test by 38 in VN."}, "notes": ["The spectrum is that of independent particles, without local fields or spin–orbit coupling. The free electrons' damping isn't calculated, but taken as 0.1 eV. The transitions between bands are smeared by 0.1 eV, and their lifetimes, which would smooth peaks and dips, are left out.", "A reflectance is a flat surface's at normal incidence, and the colour is that of its mirror reflection in daylight. They and ε are means over polarisations. The film is free-standing and has that mean ε, and the sunlight is AM1.5G. The sphere is far smaller than the wavelength, and a value for a range is a mean over photon energy.", "The lowest plasmon is taken as the first energy at which ε₁ rises through zero with an ε₂ under 2, or under 5 if that zero is sharp. The strongest peak of energy loss can lie far higher. Over 8 eV ε₁ often grazes zero, so the plasmon can be many eV wide, and another zero could have counted. Its energy hasn't been tested against measurement."], "structure": {"cell": {"a": 5.223}, "sites": [["Nb", "6f", 0.2421, 0, 0.5], ["Rh", "1a", 0, 0, 0], ["Sn", "1b", 0.5, 0.5, 0.5]], "relaxed_in": "r²SCAN", "starting_structure": "a calculated one from the Open Quantum Materials Database"}, "values": {"unscreened_plasma_energy_of_free_electrons_eV": 3.2, "lowest_plasmon_eV": 19.61, "interband_onset_eV": null, "reflectance_percent": {"450 nm": 61, "550 nm": 66, "633 nm": 66, "650 nm": 67}, "permittivity_at_633_nm": {"ε1": -8.8, "ε2": 33}, "interband_ε2": {"0.5 eV": 113, "0.75 eV": 58, "1 eV": 57, "1.25 eV": 62, "1.5 eV": 57, "2 eV": 33, "3 eV": 16, "5 eV": 9.2}, "plasmonic_quality_−ε1/ε2_at_633_nm": 0.27, "colour_CIELAB": {"L*": 85, "a*": -1, "b*": 4, "C*": 4}, "sunlight_absorbed_by_an_opaque_piece_percent": 32, "daylight_through_a_10_nm_film_percent": 13, "absorption_of_a_small_sphere_in_water_um2_per_um3": {"400 to 700 nm": 11, "700 to 1350 nm": 2.5}, "mean_interband_ε2_from_800_to_2500_nm": 64}, "ground_state": {"method": "r²SCAN", "program": "dft", "energy_above_hull_meV_per_atom": 52, "magnetic_order": "none"}, "notes_on_the_results": {"notes": ["The mean ε₁ first rises through zero at 0.78 eV, but with an ε₂ of 58 that is too damped to count as a plasmon. The lowest zero that is sharp, or has little loss, is the plasmon at 19.61 eV.", "Up to 8 eV, the mean ε₂ of the transitions between bands has a local peak of 11 at 5.7 eV. It is already over 1 at 0.3 eV, the lowest energy that is looked at, so no onset is given. A clear window, in which it stays under 1 just above the plasmon, is looked for only where the plasmon lies under 5 eV.", "The absorption of a small sphere of it in water has no strong, clear peak between 0.5 and 5 eV, but rises to 58 μm² per μm³ by 5 eV. The sphere's plasmon needs ε₁ near −3.5 and a small ε₂."]}, "run_times": {"this_property": ["r²SCAN single point with independent-particle optics (8 atoms, 432 k-points, 134 bands, k·p interpolation between the k-points): 48 s on 4 vCPUs (AMD EPYC)."]}}